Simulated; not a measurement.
{"material": "amorphous Ti₉₂La₈ oxide", "family": "amorphous high-κ oxides", "design": {"base": "Ti", "second": "La", "second_percent": 8, "third": null, "third_percent": 0, "fourth": null, "fourth_percent": 0, "nitrogen": 0}, "nominal_atomic_percent": {"La": 2.7, "O": 66.22, "Ti": 31.08}, "method": "One cell of this glass, which learned potentials quenched from the melt and DFT then relaxed. One cell's values scatter about the glass's. Springs kept the hot anions from pairing. So fast a quench leaves more disorder than a real glass has, and the composition may really crystallise or unmix. VASP then calculated the cells in r²SCAN+rVV10 at one k-point, without spin. A cell counts as relaxed if no force is over 0.15 eV/Å. A learned potential proposes how the ions follow a strain or a field, and directions in which it slides are pinned. That can leave one cell's modulus a fifth too high. The moduli are Voigt's averages, an upper bound. Neighbours are counted within 1.32 times the cation's usual distance to its three nearest anions, and their means are over the cations. The mean bond length averages each kind of bond's median. The formation energy is from the elements' crystals and molecules, whose runs had their own cutoff and k-meshes, with no correction. The electrons' responses are plain r²SCAN's. The spectrum is of independent electrons on a finer mesh, with the empty bands raised by HSE06's shift. Tauc's line is fitted where α is 30,000 to 200,000 per cm, and no gap is given where it ends well below the cells' lowest transitions. The index is at 633 nm, from ε∞ in a finite field, with that spectrum's dispersion.", "check_against_measurements": {"summary": "Against measurements on dense films and bulk glasses of oxides and oxynitrides, this method's mean error, and its root-mean-square error in a change, were: density 1% low and 5% (45 cases); Young's modulus 18% low and 21% (29 cases); index 1% high and 3% (34 cases); dielectric constant κ 3% low and 37% (76 cases); Tauc gap 13% low and 23% (31 cases, and 1 with no value). Over amorphous materials of all sorts, they were 1% high and 2% for 50 bond lengths, and 1% high and 13% for 53 coordination numbers. No formation energy or thermal conductivity was compared.", "properties": {"density": {"bar": "met", "least_change_taken_as_resolved": "12%"}, "Young's modulus": {"bar": "missed, with an error in a change of 21% (23% among films), against a bar of 11% and 64% for predicting no change", "least_change_taken_as_resolved": "26%"}, "refractive index": {"bar": "missed, with an error in a change of 4.1% among films, against a bar of 3.5% and 19% for predicting no change", "least_change_taken_as_resolved": "7%"}, "dielectric constant κ": {"bar": "missed, with an error in a change of 37% (45% among films), against a bar of 15% and 90% for predicting no change", "least_change_taken_as_resolved": "57%"}, "Tauc gap": {"bar": "missed, with an error in a change of 23%, against a bar of 9% and 39% for predicting no change", "least_change_taken_as_resolved": "26%"}, "mean bond length": {"bar": "missed, with an error in a change of 2.7% among films, against a bar of 2% and 22% for predicting no change", "least_change_taken_as_resolved": "4%"}, "mean coordination number": {"bar": "missed, with an error in a change of 13% (15% among films), against a bar of 10% and 69% for predicting no change", "least_change_taken_as_resolved": "17%"}}}, "atoms_in_the_cell": {"La": 2, "O": 65, "Ti": 31}, "density_g_per_cm3": 4.212, "youngs_modulus_gpa": 118.333, "mean_coordination": 5.879, "mean_bond_length_angstrom": 1.987, "formation_energy_ev_per_atom": -3.329, "static_dielectric_constant": 37.367, "refractive_index": 2.435, "tauc_gap_ev": 4.017, "bulk_modulus_gpa": 107.816, "shear_modulus_gpa": 44.923, "electronic_dielectric_constant": 5.571, "hse06_gap_between_levels_at_gamma_ev": 4.082, "failures": [], "structure_from_the_learned_potential": {"cubic_cell_side_angstrom": 10.351, "positions_angstrom": {"La": [[1.887, 7.878, 3.739], [8.785, 6.724, 8.22]], "O": [[0.746, 9.735, 4.955], [7.721, 2.825, 5.45], [10.285, 6.96, 0.331], [1.864, 0.726, 6.784], [0.072, 6.55, 3.149], [1.757, 5.181, 4.848], [9.452, 2.515, 3.209], [5.484, 3.536, 7.177], [2.394, 4.701, 0.021], [4.685, 5.809, 9.488], [7.921, 2.659, 0.894], [10.065, 6.857, 6.028], [7.025, 2.791, 8.97], [3.272, 5.557, 7.149], [9.558, 1.965, 8.191], [2.083, 7.752, 6.039], [0.008, 2.275, 5.772], [8.953, 8.44, 3.688], [5.043, 8.192, 6.836], [2.38, 8.92, 8.359], [7.705, 7.603, 1.139], [4.279, 0.763, 7.405], [4.793, 1.042, 2.209], [10.013, 4.308, 10.284], [4.617, 2.985, 9.452], [8.604, 4.373, 7.935], [5.265, 5.902, 5.31], [3.077, 0.458, 10.167], [8.162, 10.25, 9.556], [0.668, 9.621, 10.306], [2.637, 7.393, 0.492], [10.079, 1.674, 0.277], [0.994, 4.183, 2.168], [6.894, 6.914, 3.493], [8.673, 0.45, 4.697], [6.337, 4.384, 3.144], [3.09, 5.671, 2.627], [5.266, 6.161, 1.588], [4.453, 3.408, 1.641], [5.068, 1.758, 4.871], [4.38, 7.69, 3.782], [7.23, 5.115, 10.228], [4.795, 8.597, 9.623], [0.23, 0.418, 2.508], [5.619, 8.973, 1.652], [4.101, 4.043, 4.197], [5.594, 0.601, 9.719], [7.572, 7.476, 5.923], [2.286, 2.084, 1.28], [7.019, 8.096, 8.993], [2.174, 2.132, 4.159], [7.012, 1.979, 3.253], [6.855, 0.829, 6.885], [3.508, 9.996, 4.635], [6.247, 9.525, 4.209], [10.1, 9.308, 7.784], [1.697, 2.558, 8.99], [7.782, 10.199, 1.653], [2.989, 3.017, 6.454], [0.931, 6.725, 8.332], [8.586, 5.007, 2.257], [6.461, 5.866, 7.804], [8.864, 4.866, 4.93], [2.743, 9.579, 2.199], [0.619, 4.328, 7.022]], "Ti": [[6.568, 9.399, 10.341], [1.246, 9.297, 6.727], [5.793, 1.728, 8.048], [8.783, 3.086, 9.584], [4.26, 4.417, 6.175], [3.322, 1.215, 5.43], [5.441, 7.292, 8.393], [1.602, 0.311, 1.267], [5.255, 2.71, 3.155], [9.167, 3.657, 6.379], [7.474, 8.683, 2.76], [2.196, 4.027, 3.613], [5.856, 7.748, 5.267], [1.533, 6.024, 6.706], [1.267, 7.855, 9.777], [3.813, 9.943, 8.783], [1.382, 2.589, 7.233], [1.267, 3.325, 0.249], [6.997, 1.024, 5.081], [3.57, 5.856, 0.695], [5.985, 4.474, 8.955], [9.758, 0.301, 9.095], [0.011, 0.99, 4.371], [4.845, 5.815, 3.432], [10.216, 5.606, 1.656], [8.802, 1.416, 1.773], [7.102, 5.95, 1.529], [4.195, 1.94, 0.497], [8.032, 3.636, 3.672], [4.557, 9.678, 2.956], [8.883, 6.856, 4.697]]}}, "structure_relaxed_by_dft": {"cubic_cell_side_angstrom": 10.337, "positions_angstrom": {"La": [[1.907, 7.831, 3.755], [8.764, 6.761, 8.14]], "O": [[0.739, 9.706, 4.948], [7.698, 2.829, 5.443], [10.259, 6.968, 0.339], [1.839, 0.712, 6.778], [0.084, 6.52, 3.159], [1.794, 5.175, 4.86], [9.448, 2.551, 3.205], [5.457, 3.52, 7.157], [2.385, 4.691, 0.031], [4.682, 5.799, 9.471], [7.897, 2.662, 0.882], [10.078, 6.878, 5.997], [7.038, 2.791, 8.911], [3.283, 5.549, 7.162], [9.547, 1.966, 8.176], [2.109, 7.739, 6.052], [10.333, 2.283, 5.767], [8.952, 8.43, 3.676], [5.022, 8.176, 6.818], [2.353, 8.928, 8.361], [7.669, 7.63, 1.114], [4.267, 0.766, 7.383], [4.758, 1.04, 2.228], [10.005, 4.314, 10.291], [4.618, 2.978, 9.43], [8.609, 4.401, 7.934], [5.235, 5.897, 5.294], [3.071, 0.455, 10.165], [8.14, 10.235, 9.546], [0.662, 9.629, 10.309], [2.627, 7.381, 0.484], [10.048, 1.698, 0.28], [0.99, 4.173, 2.181], [6.888, 6.905, 3.469], [8.677, 0.476, 4.648], [6.326, 4.382, 3.167], [3.092, 5.651, 2.613], [5.266, 6.154, 1.577], [4.501, 3.406, 1.617], [5.074, 1.745, 4.871], [4.391, 7.678, 3.757], [7.218, 5.104, 10.202], [4.782, 8.597, 9.6], [0.222, 0.449, 2.501], [5.601, 8.987, 1.647], [4.093, 4.009, 4.173], [5.592, 0.617, 9.707], [7.564, 7.464, 5.903], [2.297, 2.092, 1.303], [6.996, 8.067, 8.971], [2.145, 2.102, 4.17], [7.019, 1.978, 3.233], [6.843, 0.795, 6.873], [3.508, 9.965, 4.652], [6.244, 9.511, 4.201], [10.071, 9.268, 7.804], [1.685, 2.532, 8.993], [7.782, 10.189, 1.661], [2.974, 3.002, 6.441], [0.937, 6.723, 8.319], [8.571, 5.017, 2.251], [6.43, 5.851, 7.765], [8.853, 4.868, 4.935], [2.72, 9.551, 2.216], [0.626, 4.316, 7.02]], "Ti": [[6.566, 9.361, 10.32], [1.225, 9.248, 6.717], [5.794, 1.716, 8.044], [8.773, 3.097, 9.594], [4.245, 4.407, 6.151], [3.339, 1.188, 5.461], [5.408, 7.269, 8.377], [1.614, 0.315, 1.276], [5.264, 2.697, 3.149], [9.136, 3.639, 6.39], [7.464, 8.688, 2.763], [2.183, 3.995, 3.618], [5.844, 7.743, 5.259], [1.547, 5.992, 6.716], [1.251, 7.855, 9.765], [3.795, 9.933, 8.768], [1.369, 2.571, 7.226], [1.262, 3.303, 0.254], [7.002, 1.016, 5.077], [3.562, 5.843, 0.694], [5.98, 4.462, 8.919], [9.738, 0.309, 9.084], [0.059, 0.994, 4.357], [4.851, 5.795, 3.415], [10.209, 5.604, 1.647], [8.777, 1.427, 1.803], [7.1, 5.965, 1.502], [4.205, 1.931, 0.494], [8.029, 3.664, 3.677], [4.539, 9.656, 2.959], [8.885, 6.849, 4.671]]}}, "run_times": ["melt and quench on the learned potential PET-MAD-S 1.6 (with VASP's single points, to correct its pressure), 6 runs (98 to 101 atoms): 5,655 to 8,826 s each on 4 vCPUs (AMD EPYC, Intel Xeon).", "r²SCAN+rVV10 relaxation in VASP, 6 runs (98 to 101 atoms): 497 to 6,411 s each on 16 vCPUs (AMD EPYC, Intel Xeon).", "r²SCAN response to a field in VASP, 4 runs (98 to 101 atoms): 1,534 to 3,103 s each on 16 vCPUs (AMD EPYC, Intel Xeon).", "r²SCAN+rVV10 force constants in VASP, 4 runs (98 to 101 atoms): 761 to 1,482 s each on 16 vCPUs (AMD EPYC, Intel Xeon).", "r²SCAN+rVV10 elastic constants in VASP, 6 runs (98 to 101 atoms): 1,122 to 4,614 s each on 16 vCPUs (AMD EPYC, Intel Xeon).", "HSE06 levels in VASP, 4 runs (98 to 101 atoms): 233 to 384 s each on 16 vCPUs (AMD EPYC, Intel Xeon).", "r²SCAN optical spectrum in VASP, 4 runs (98 to 101 atoms): 705 to 1,326 s each on 16 vCPUs (AMD EPYC, Intel Xeon)."]}